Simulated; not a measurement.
{"formula": "Sr2PdGe", "space_group": "Amm2", "property": "Bader charges", "method": {"name": "r²SCAN, with Bader's analysis of the density", "program": "our DFT code", "known_error": "In our tests on over 100 crystals, our DFT code's and VASP's mean charges of an element differed by 0.01 e in the median, and by about 0.3 e at most, in perchlorates, where our DFT code's match a calculation with all the electrons."}, "notes": ["A Bader charge is not an oxidation state: in a salt it's usually smaller, and in an alloy it also counts how the atoms share the space.", "Our own script averages the atoms' charges, and gives any maximum of the density on a bond between two like atoms of a non-metal or metalloid to those atoms.", "Electrons between the atoms, as in an electride, count as an atom's unless the density has a maximum there."], "values": {"mean_charges_e": {"Sr": 1.31, "Pd": -1.35, "Ge": -1.27}, "mean_basin_volumes_Å3": {"Sr": 22.4, "Pd": 35.3, "Ge": 36.0}}, "structure": {"cell": {"a": 4.588, "b": 4.791, "c": 10.555}, "sites": [["Sr", "2a", 0, 0, 0], ["Sr", "2b", 0.5, 0, 0.289], ["Pd", "2a", 0, 0, 0.6935], ["Ge", "2b", 0.5, 0, 0.5968]], "relaxed_in": "r²SCAN", "starting_structure": "a calculated one from the Alexandria database"}, "ground_state": {"method": "r²SCAN", "program": "our DFT code", "energy_above_hull_meV_per_atom": 50, "magnetic_order": "none"}, "run_times": {"this_property": ["Our DFT code, r²SCAN single point with Bader charges (4 atoms, 2,000 k-points): 42 s on 4 vCPUs (AMD EPYC)."]}}